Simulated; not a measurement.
{"formula": "Zr3TiMn8", "space_group": "P3m1", "property": "Bader charges", "method": {"name": "r²SCAN, with Bader's analysis of the density", "program": "our DFT code", "known_error": "In our tests on over 100 crystals, our DFT code's and VASP's mean charges of an element differed by 0.01 e in the median, and by about 0.3 e at most, in perchlorates, where our DFT code's match a calculation with all the electrons."}, "notes": ["A Bader charge is not an oxidation state: in a salt it's usually smaller, and in an alloy it also counts how the atoms share the space.", "Our own script averages the atoms' charges, and gives any maximum of the density on a bond between two like atoms of a non-metal or metalloid to those atoms.", "Electrons between the atoms, as in an electride, count as an atom's unless the density has a maximum there.", "The remaining notes are on the crystal's structure and ground state.", "A non-collinear magnetic order, of which none was calculated, may be lower.", "r²SCAN can give a metal moments that are too large, or that the real one lacks, and can choose the wrong order.", "r²SCAN's large moments on Mn made several metals' volumes over 5% too large in our tests."], "caution": "The crystal's structure or ground state is in some doubt; see the notes after the results.", "structure": {"cell": {"a": 5.185, "c": 8.28}, "sites": [["Zr", "1a", 0, 0, 0], ["Zr", "1a", 0, 0, 0.3666], ["Zr", "1b", "1/3", "2/3", 0.512], ["Ti", "1b", "1/3", "2/3", 0.8686], ["Mn", "1c", "2/3", "1/3", 0.4364], ["Mn", "1c", "2/3", "1/3", 0.9353], ["Mn", "3d", 0.4953, 0.5047, 0.1829], ["Mn", "3d", 0.8373, 0.1627, 0.69]], "relaxed_in": "r²SCAN", "starting_structure": "a calculated one from the Materials Project"}, "values": {"mean_charges_e": {"Zr": 1.16, "Ti": 1.07, "Mn": -0.57}, "mean_basin_volumes_Å3": {"Zr": 15.9, "Ti": 12.7, "Mn": 16.5}}, "ground_state": {"method": "r²SCAN", "program": "our DFT code", "energy_above_hull_meV_per_atom": 2, "magnetic_order": "antiferromagnetic"}, "notes_on_the_results": {"notes": ["The remaining notes are on the crystal's structure and ground state.", "In its magnetic order, a distortion strains the crystal by up to 1.3% and shifts atoms by up to 0.10 Å, which is averaged out in the structure that is given."]}, "run_times": {"this_property": ["Our DFT code, r²SCAN single point with Bader charges (24 atoms, 216 k-points, spin-polarised): 4.2 min on 16 vCPUs (AMD EPYC)."]}}